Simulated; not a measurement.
{"formula": "Lu2FeGa8", "space_group": "P4/mmm", "property": "orbital make-up of the electronic states", "method": {"name": "r²SCAN, with Löwdin's projections of the states", "program": "our DFT code", "known_error": "In our tests on 61 crystals, our DFT code and VASP agreed within 0.05 eV on a centre and 1 point on a share nine times in ten, but another choice of orbitals often changes a share by 10 to 60% of itself, and typically moves a centre by 0.1 eV, or by 0.3 for an early metal's d and 0.7 for a metal's p."}, "notes": ["Our DFT code projects the states on free atoms' orbitals, made orthogonal by Löwdin's method, and our own script averages over energy, so counts and shares are approximate.", "A shell's centre is the mean energy of the middle 80% of its filled states, over all its element's atoms, and its marks are the means around their 10% and 90% points. Its count includes its share of the bonds, so a formally empty shell has one too.", "Energies are from the Fermi level, and states are counted down to −12 eV, or −17 for Lu 5d, Ga 4s and Ga 4p. A shell may have gaps between its marks, so its centre is a mean and needn't be a level. Weight in a distant band can pull a mark far out, and the centre too.", "Densities of states are of both spins, and are converged to about 5%, except beside narrow peaks and in dips. Those at the Fermi level are averaged over about 0.1 eV, so beside a steep edge they take in its tail.", "The rest of the states lies in shells that aren't named, such as most elements' outer s, or in no orbital, as between the atoms. Most metals' empty p shells aren't projected on, so their neighbours' counts and shares take in part of that weight.", "The d shell of Lu is wide enough to take in part of the neighbours' states, so its weight in the filled states and at the Fermi level can be too high.", "r²SCAN puts Lu's filled 4f levels too high, so their centre is too shallow.", "These states are calculated without spin–orbit coupling, which would split Lu 4f.", "The remaining notes are on the crystal's structure and ground state.", "r²SCAN puts the magnetic metals Cr, Fe and Co too low in energy beside many of their compounds, so one that has been made can seem unstable, most of all where that element is among its competing phases.", "r²SCAN can give a metal moments that are too large, or that the real one lacks, and can choose the wrong order."], "values": {"filled_shells": {"Lu 5d": {"electrons_per_atom": 2.6, "centre_eV": -3.13, "lower_mark_eV": -7.5, "upper_mark_eV": -0.6}, "Lu 4f": {"electrons_per_atom": 14.0, "centre_eV": -4.93, "lower_mark_eV": -5.0, "upper_mark_eV": -4.9}, "Fe 3d": {"electrons_per_atom": 6.9, "centre_eV": -2.31, "lower_mark_eV": -4.1, "upper_mark_eV": -0.7}, "Ga 4s": {"electrons_per_atom": 1.1, "centre_eV": -6.59, "lower_mark_eV": -9.9, "upper_mark_eV": -2.6}, "Ga 4p": {"electrons_per_atom": 2.0, "centre_eV": -3.78, "lower_mark_eV": -8.5, "upper_mark_eV": -1.0}}, "states_at_the_fermi_level_per_eV_per_atom": 0.32, "mean_states_per_eV_per_atom_in_ranges_from_the_fermi_level": {"−1.5 to 0 eV": 0.42, "−0.3 to 0 eV": 0.29, "0 to 0.3 eV": 0.37, "0 to 1.5 eV": 0.4}, "shares_at_the_fermi_level_percent": {"Ga 4p": 39, "Fe 3d": 25, "Lu 5d": 19, "Ga 4s": 13, "the rest": 4}, "states_at_the_fermi_level_per_eV_per_atom_of_its_element": {"Lu 5d": 0.33, "Lu 4f": 0.005, "Fe 3d": 0.89, "Ga 4s": 0.057, "Ga 4p": 0.17}}, "structure": {"cell": {"a": 4.161, "c": 10.928}, "sites": [["Lu", "2g", 0, 0, 0.3088], ["Fe", "1a", 0, 0, 0], ["Ga", "2e", 0, 0.5, 0.5], ["Ga", "2h", 0.5, 0.5, 0.307], ["Ga", "4i", 0, 0.5, 0.1196]], "relaxed_in": "r²SCAN", "starting_structure": "a calculated one from the Materials Project"}, "ground_state": {"method": "r²SCAN", "program": "our DFT code", "energy_above_hull_meV_per_atom": 4, "magnetic_order": "antiferromagnetic"}, "notes_on_the_results": {"notes": ["Within 1.5 eV of the Fermi level the density of states, per eV and atom and averaged over about 0.1 eV, is highest (0.77) at the lower end of that range. Within 1.5 eV of the Fermi level it is lowest (0.28) at −0.15 eV."]}, "run_times": {"this_property": ["Our DFT code, r²SCAN single point with density of states (22 atoms, 6×6×6 k-mesh, 12×12×12 k-mesh for the density of states, spin-polarised): 4.8 min on 16 vCPUs (AMD EPYC)."]}}